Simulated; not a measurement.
{"formula": "Ta3WMo2", "space_group": "P4/mmm", "property": "relaxed structure and formation energy", "method": {"name": "r²SCAN", "program": "dft", "known_error": "On alloys and other crystals with few anions or none in our tests, it missed measured formation enthalpies by 0.05 eV per atom and volumes by 1.5% on average. Its competing phases and elements may have used any of our builds. Put on one zero, their energies agreed within 0.13 meV per atom in nine of ten, but about one magnetic run in fifty ended in another state."}, "notes": ["A learned potential took the relaxation's first steps, and DFT finished it. No distortion of lower symmetry was looked for, except any that an order of spins or orbitals brings, so the crystal may be unstable against one.", "The values with spin–orbit coupling rest on a further run, with no atom moved. All the others leave it out.", "The hull is built from a list of measured and predicted phases of these elements, in the same method. Most of those were relaxed by a learned potential and then loosely by DFT, which in a few left the potential's cell as it was.", "In our tests the cohesive energies of 22 transition metals missed by 0.4 eV per atom on average, and a compound carries its elements' errors in proportion.", "The states at the Fermi level are averaged over about 0.1 eV.", "A label such as Ta1 counts that element's sites, in the structure's order.", "The formation energy is relative to bcc Ta, bcc W and bcc Mo.", "Our list of phases has no other structure of this formula, so none was compared."], "values": {"formation_energy_eV_per_atom": -0.166, "energy_above_hull_meV_per_atom": 5, "cohesive_energy_eV_per_atom": 7.35, "band_gap_eV": 0.0, "states_at_fermi_level_per_eV_per_atom": 0.65, "unenhanced_sommerfeld_coefficient_mJ_per_K2_per_mol_of_atoms": 1.53, "density_g_per_cm3": 15.24, "volume_Å3_per_atom": 16.69, "magnetic_order": "none", "formation_energy_with_spin_orbit_eV_per_atom": -0.173, "band_gap_with_spin_orbit_eV": 0.0, "states_at_fermi_level_with_spin_orbit_per_eV_per_atom": 0.66, "dimensions_of_bonding": 3, "is_polar": false, "nearest_neighbours_Å": {"Ta–Mo": 2.78, "Ta–W": 2.79}, "neighbours": {"Ta1": "8 Mo at 2.79 Å and 6 Ta (2 at 3.21 and 4 at 3.22 Å)", "Ta2": "4 Mo at 2.78 Å, 4 W at 2.79 Å and 6 Ta (1 at 3.21, 4 at 3.22 and 1 at 3.24 Å)", "W": "8 Ta at 2.79 Å, 4 W at 3.22 Å and 2 Mo at 3.22 Å", "Mo": "8 Ta (4 at 2.78 and 4 at 2.79 Å), 5 Mo at 3.22 Å and 1 W at 3.22 Å"}, "lowest_mixture_of_other_formulas": [{"formula": "TaMo", "space_group": "Pm-3m", "share_of_atoms": 0.417, "formation_energy_eV_per_atom": -0.199, "structure_is_from": "OQMD"}, {"formula": "Ta4W4Mo", "space_group": "P-3m1", "share_of_atoms": 0.375, "formation_energy_eV_per_atom": -0.137, "structure_is_from": "our own calculations"}, {"formula": "Ta3Mo2", "space_group": "R-3m", "share_of_atoms": 0.208, "formation_energy_eV_per_atom": -0.177, "structure_is_from": "Alexandria"}], "energy_above_that_mixture_meV_per_atom": 5}, "structure": {"cell": {"a": 3.219, "c": 9.664}, "sites": [["Ta", "1a", 0, 0, 0], ["Ta", "2g", 0, 0, 0.3322], ["W", "1d", 0.5, 0.5, 0.5], ["Mo", "2h", 0.5, 0.5, 0.1665]], "relaxed_in": "r²SCAN", "before_relaxation": {"source": "a calculated one from the Alexandria database", "space_group": "P4/mmm", "cell": {"a": 3.236, "c": 9.681}, "sites": [["Ta", "1a", 0, 0, 0], ["Ta", "2g", 0, 0, 0.3323], ["W", "1d", 0.5, 0.5, 0.5], ["Mo", "2h", 0.5, 0.5, 0.1663]]}}, "notes_on_the_results": {"notes": ["The relaxed crystal is itself among the listed phases, one from Alexandria.", "No lower state came from starting with parallel or opposed spins."]}, "run_times": {"relaxation_and_ground_state": ["The learned potential PET-MAD, first guess at the structure, which DFT may not use (6 atoms): 14 s on 4 vCPUs (AMD EPYC).", "r²SCAN single point, 13 runs: from 6 s (6 atoms, 324 k-points, light settings) to 33 s (12 atoms, 192 k-points, spin-polarised, light settings) on 4 vCPUs (AMD EPYC), summing to 3.1 min.", "r²SCAN relaxation (6 atoms, 384 k-points, 5 steps): 14 s on 4 vCPUs (AMD EPYC).", "r²SCAN relaxation (6 atoms, 864 k-points, 4 steps): 8 s on 16 vCPUs (AMD EPYC).", "r²SCAN single point with band energies (6 atoms, 432 k-points, bands at 211 k-points): 17 s on 4 vCPUs (AMD EPYC).", "r²SCAN single point with density of states (6 atoms, 243 k-points, 1,944-point k-mesh for the density of states): 13 s on 4 vCPUs (AMD EPYC).", "r²SCAN+SOC single point with density of states (6 atoms, 243 k-points, 1,944-point k-mesh for the density of states): 15 s on 16 vCPUs (AMD EPYC).", "Together these used 22 vCPU-minutes."]}}